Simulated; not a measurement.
{"formula": "SrMg7Zn5", "space_group": "Imm2", "property": "optical response and colour of a metal", "method": {"name": "r²SCAN", "program": "dft", "known_error": "In our tests on 21 metals, its reflectance near 633 nm missed the measured one by 4 percentage points in the median, but by 19 to 28 in copper, TiN and AuAl₂, and in an earlier test by 38 in VN."}, "notes": ["The spectrum is that of independent particles, without local fields or spin–orbit coupling. The free electrons' damping isn't calculated, but taken as 0.1 eV. The transitions between bands are smeared by 0.1 eV, and their lifetimes, which would smooth peaks and dips, are left out.", "A reflectance is a flat surface's at normal incidence, and the colour is that of its mirror reflection in daylight. They and ε are means over polarisations. The film is free-standing and has that mean ε, and the sunlight is AM1.5G. The sphere is far smaller than the wavelength, and a value for a range is a mean over photon energy.", "The lowest plasmon is taken as the first energy at which ε₁ rises through zero with an ε₂ under 2, or under 5 if that zero is sharp. The strongest peak of energy loss can lie far higher. Over 8 eV ε₁ often grazes zero, so the plasmon can be many eV wide, and another zero could have counted. Its energy hasn't been tested against measurement."], "values": {"unscreened_plasma_energy_of_free_electrons_eV": 5.0, "least_unscreened_plasma_energy_over_polarisations_eV": 4.57, "polarisation_of_plasmon_and_onset": "along a", "lowest_plasmon_eV": 11.41, "interband_onset_eV": null, "reflectance_percent": {"450 nm": 78, "550 nm": 79, "633 nm": 79, "650 nm": 80}, "permittivity_at_633_nm": {"ε1": -25, "ε2": 21}, "interband_ε2": {"0.5 eV": 120, "0.75 eV": 76, "1 eV": 50, "1.25 eV": 53, "1.5 eV": 39, "2 eV": 19, "3 eV": 7.4, "5 eV": 1.8}, "plasmonic_quality_−ε1/ε2_at_633_nm": 1.2, "colour_CIELAB": {"L*": 91, "a*": 0, "b*": 1, "C*": 1}, "sunlight_absorbed_by_an_opaque_piece_percent": 21, "daylight_through_a_10_nm_film_percent": 19, "width_of_hyperbolic_range_eV": 0.0, "absorption_of_a_small_sphere_in_water_um2_per_um3": {"400 to 700 nm": 9.8, "700 to 1350 nm": 2.4}, "mean_interband_ε2_from_800_to_2500_nm": 63}, "structure": {"cell": {"a": 5.462, "b": 9.682, "c": 9.788}, "sites": [["Sr", "2a", 0, 0, 0], ["Mg", "2a", 0, 0, 0.3419], ["Mg", "2a", 0, 0, 0.644], ["Mg", "2b", 0, 0.5, 0.2702], ["Mg", "4d", 0, 0.2899, 0.4979], ["Mg", "4d", 0, 0.3502, 0.99], ["Zn", "2b", 0, 0.5, 0.7142], ["Zn", "8e", 0.2489, 0.2559, 0.7455]], "relaxed_in": "r²SCAN", "starting_structure": "a calculated one from the Alexandria database"}, "ground_state": {"method": "r²SCAN", "program": "dft", "energy_above_hull_meV_per_atom": 10, "magnetic_order": "none"}, "notes_on_the_results": {"notes": ["The free electrons' plasma energy is 5.00 eV (5.8 along a, 4.6 along b and 4.6 along c). The plasmon is given for light polarised along a, where the crystal conducts best. With the transitions between bands, the lowest plasmon lies at 11.41 eV, where that polarisation's ε₁ rises through zero and ε₂, with the free electrons' part, is 0.27.", "For light polarised along a, the ε₂ of the transitions between bands is already over 1 at 0.3 eV, the lowest energy that is looked at, so no onset is given. A clear window, in which it stays under 1 just above the plasmon, is looked for only where the plasmon lies under 5 eV.", "At 633 nm, depending on the polarisation, it reflects 81% along a, 79% along b and 78% along c, a contrast of 4 points by the unrounded values.", "The absorption of a small sphere of it in water has no strong, clear peak between 0.5 and 5 eV, but rises to 225 μm² per μm³ by 5 eV. The sphere's plasmon needs ε₁ near −3.5 and a small ε₂."]}, "run_times": {"this_property": ["r²SCAN single point with independent-particle optics (13 atoms, 256 k-points, 128-point k-mesh for the optics, 153 bands, k·p interpolation between the k-points): 2.5 min on 4 vCPUs (AMD EPYC)."]}}